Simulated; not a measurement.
{"formula": "Sn3TeSe8", "space_group": "R-3m", "property": "electronic permittivity and Born charges", "method": {"name": "HSE06 perturbation theory, with the ions held, on the structure from r²SCAN+rVV10", "program": "dft", "known_error": "In our tests of HSE06 on 19 crystals without moments, the electronic permittivity was typically 2% from the measured one, and at worst 35% too low."}, "notes": ["HSE06, or a U, can also open a gap in a crystal that is really a metal, and an insulator's response then doesn't apply to it.", "The indices and the reflectance, at normal incidence, hold well below the gap and above the vibrations, and the polarisability is by Clausius and Mossotti's relation. A single permittivity is a mean over directions, and the single index and the reflectance follow from the mean electronic permittivity. The principal indices are listed lowest first, and the birefringence is their spread.", "Tensors have x along a and y in the plane of a and b, and a Born tensor is that of the atom at its site's listed position, with a row for each direction of the field. An element's sites are numbered in the structure's order.", "The structure's stability wasn't tested in HSE06.", "The remaining notes are on the crystal's structure and ground state.", "The ground state's two gaps alone don't show whether spin–orbit coupling has inverted the bands."], "caution": "Some of these results are doubtful; see the notes after them.", "values": {"electronic_permittivity": 10.5, "refractive_index": 3.24, "principal_refractive_indices": [2.602, 3.521, 3.521], "birefringence": 0.919, "reflectance_below_the_gap": 0.28, "electronic_polarisability_Å3_per_formula_unit": 58.8, "electronic_permittivity_tensor": [[12.4, 0, 0], [0, 12.4, 0], [0, 0, 6.77]], "born_charges_e": [{"site": "Sn", "mean": 4.27, "tensor": [[6.88, 0, 0], [0, 4.6, 0.82], [0, 0.17, 1.32]]}, {"site": "Te", "mean": 5.18, "tensor": [[6.61, 0, 0], [0, 6.61, 0], [0, 0, 2.31]]}, {"site": "Se1", "mean": -2.06, "tensor": [[-2.75, 0, 0], [0, -2.75, 0], [0, 0, -0.68]]}, {"site": "Se2", "mean": -2.31, "tensor": [[-3.59, 0.93, -0.83], [0.93, -2.52, 0.48], [-0.35, 0.2, -0.82]]}]}, "structure": {"cell": {"a": 7.705, "c": 18.905}, "sites": [["Sn", "9d", 0.5, 0, 0.5], ["Te", "3b", 0, 0, 0.5], ["Se", "6c", 0, 0, 0.2492], ["Se", "18h", 0.1618, 0.8382, 0.0815]], "relaxed_in": "r²SCAN+rVV10", "starting_structure": "a calculated one from the Alexandria database"}, "ground_state": {"method": "r²SCAN+rVV10", "program": "dft", "energy_above_hull_meV_per_atom": 14, "magnetic_order": "none"}, "notes_on_the_results": {"notes": ["The DFT code puts the error of ε∞ from its k-points at 0.25, or 2.4% of its mean, which is within the 5% that we allow.", "The crystal has no gap in r²SCAN+rVV10, and a separate run found one of 0.30 eV in HSE06. Band gap in HSE06, with spin–orbit coupling: 0.30 eV, against 0.30 eV without it. With it the least direct gap is 1.08 eV.", "Where the gap without exact exchange is narrow or closed, as it is here, HSE06's electronic permittivity can be far off.", "The remaining notes are on the crystal's structure and ground state.", "The crystal's relaxation began in space group C2/m with 12 atoms in the primitive cell, and ended within 0.03 Å of the higher symmetry of space group R-3m.", "The ground state's bands, in r²SCAN+rVV10, touch or overlap only slightly, and that functional can close a real gap."]}, "run_times": {"this_property": ["HSE06 single point (12 atoms, 3×3×3 k-mesh): 21 s on 16 vCPUs (AMD EPYC).", "HSE06 DFPT permittivity and Born charges with their ground state (12 atoms, 3×3×3 k-mesh, 6×6×6 k-mesh for the field's response in a reduced basis, 2×2×2 k-mesh for the exact exchange in that response): 40 min on 32 vCPUs (Intel Xeon).", "Together these used 21 vCPU-hours."]}}